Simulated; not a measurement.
{"formula": "MgAl2O4", "space_group": "R3m", "property": "elastic stiffness", "method": {"name": "r²SCAN, from the stresses under strains of about 1% with the atoms relaxed, at 0 K", "program": "dft", "known_error": "In our tests of r²SCAN on semiconductors and insulators without moments, the bulk modulus was typically 6% from the measured one (167 crystals), and the shear modulus 4%, mostly too high (57)."}, "notes": ["The constants are the independent ones, in Voigt's notation, with x along a and y in the plane of a and b.", "The first three moduli are a polycrystal's, as Hill's means of Reuss's and Voigt's bounds, and they give the sound speeds and the Debye temperature. The hydrostatic bulk modulus is a single crystal's, in the limit of zero pressure. The minimum conductivity is Cahill's estimate of what vibrations alone would carry in the same solid fully disordered, at high temperature, and isn't the crystal's.", "An elastically stable crystal can still have unstable vibrations.", "The remaining notes are on the crystal's structure and ground state.", "The gap in r²SCAN is typically 20 to 30% too narrow, by our tests."], "structure": {"cell": {"a": 5.708, "c": 56.065}, "sites": [["Mg", "3a", 0, 0, 0], ["Mg", "3a", 0, 0, 0.0602], ["Mg", "3a", 0, 0, 0.1548], ["Mg", "3a", 0, 0, 0.2488], ["Mg", "3a", 0, 0, 0.3111], ["Mg", "3a", 0, 0, 0.4042], ["Mg", "3a", 0, 0, 0.5617], ["Mg", "3a", 0, 0, 0.8105], ["Al", "3a", 0, 0, 0.4993], ["Al", "3a", 0, 0, 0.6555], ["Al", "3a", 0, 0, 0.7501], ["Al", "3a", 0, 0, 0.9058], ["Al", "9b", 0.1622, 0.8378, 0.1135], ["Al", "9b", 0.1639, 0.8361, 0.3633], ["Al", "9b", 0.1642, 0.8358, 0.8638], ["Al", "9b", 0.1664, 0.8336, 0.6139], ["O", "3a", 0, 0, 0.0952], ["O", "3a", 0, 0, 0.2133], ["O", "3a", 0, 0, 0.3451], ["O", "3a", 0, 0, 0.4665], ["O", "3a", 0, 0, 0.5961], ["O", "3a", 0, 0, 0.7175], ["O", "3a", 0, 0, 0.846], ["O", "3a", 0, 0, 0.9646], ["O", "9b", 0.1459, 0.8541, 0.6772], ["O", "9b", 0.1489, 0.8511, 0.9272], ["O", "9b", 0.1599, 0.8401, 0.428], ["O", "9b", 0.1635, 0.8365, 0.178], ["O", "9b", 0.1794, 0.8206, 0.0478], ["O", "9b", 0.1805, 0.8195, 0.7985], ["O", "9b", 0.1848, 0.8152, 0.2998], ["O", "9b", 0.1856, 0.8144, 0.5502]], "relaxed_in": "r²SCAN", "starting_structure": "a calculated one from the Materials Project"}, "values": {"bulk_modulus_GPa": 200, "shear_modulus_GPa": 110, "young_modulus_GPa": 279, "poisson_ratio": 0.27, "elastically_stable": true, "elastic_constants_GPa": {"C11": 379, "C12": 126, "C13": 96.8, "C33": 399, "C44": 94.8, "C14": 41.3}, "density_g_per_cm3": 3.58, "hydrostatic_bulk_modulus_GPa": 200, "bulk_modulus_bounds_GPa": [200, 200], "shear_modulus_bounds_GPa": [101, 119], "universal_anisotropy_index": 0.9, "bulk_over_shear_modulus": 1.81, "young_moduli_along_x_y_z_GPa": [295, 295, 362], "linear_compressibilities_along_x_y_z_per_TPa": [1.65, 1.65, 1.71], "longitudinal_sound_speed_km_per_s": 9.83, "transverse_sound_speed_km_per_s": 5.54, "mean_sound_speed_km_per_s": 6.16, "debye_temperature_K": 869, "minimum_lattice_thermal_conductivity_W_per_m_K": 2.6}, "measured": ["Measured on MgAl2O4 (spinel, Fd-3m): Debye temperature 850 K (single crystal).", "Measured on MgAl2O4 (Fd-3m): Debye temperature 862 K (300 K, from elastic constants, derived from measured elastic moduli at T).", "Measured on MgAl2O4 (spinel, Fd-3m): Debye temperature 862 K (single crystal, 298 K, from elastic constants, natural, ordered).", "Measured on MgAl2O4 (spinel, Fd-3m): Poisson's ratio 0.26 (ceramic, Raytran spinel).", "Measured on MgAl2O4 (spinel, Fd-3m): Poisson's ratio 0.28 (ceramic).", "Measured on MgAl2O4 (spinel, Fd-3m): Young's modulus 271 GPa (ceramic).", "Measured on MgAl2O4 (spinel, Fd-3m): Young's modulus 238 GPa (ceramic, 5% porosity).", "Measured on MgAl2O4 (spinel, Fd-3m): Young's modulus 275 GPa (polycrystal, 293 K).", "Measured on MgAl2O4 (Fd-3m): bulk modulus 196.9 GPa (adiabatic).", "Measured on MgAl2O4 (spinel, Fd-3m): bulk modulus 196.9 GPa (single crystal, 298 K, adiabatic).", "Measured on MgAl2O4 (spinel, Fd-3m): bulk modulus 197.9 GPa (298 K, adiabatic, from single-crystal constants).", "Measured on MgAl2O4 (Fd-3m): density 3.58 g/cm³ (293 K).", "Measured on MgAl2O4 (Fd-3m): density 3.578 g/cm³ (single crystal).", "Measured on MgAl2O4 (Fd-3m): density 3.6 g/cm³.", "Measured on MgAl2O4 (spinel, Fd-3m): longitudinal speed of sound 9.76 km/s (single crystal, 298 K, Hill average from single-crystal elastic constants).", "Measured on MgAl2O4 (spinel, Fd-3m): longitudinal speed of sound 9.93 km/s (isotropic polycrystalline average).", "Measured on MgAl2O4 (spinel, Fd-3m): longitudinal speed of sound 9.95 km/s.", "Measured on MgAl2O4 (Fd-3m): shear modulus 106 GPa (294 K, impulse excitation of vibration).", "Measured on MgAl2O4 (cubic, Fd-3m): shear modulus 108.5 GPa.", "Measured on MgAl2O4 (Fd-3m): shear modulus 108 GPa.", "Measured on MgAl2O4 (spinel, Fd-3m): transverse speed of sound 5.65 km/s.", "Measured on MgAl2O4 (spinel, Fd-3m): transverse speed of sound 5470 m/s (average value)."], "ground_state": {"method": "r²SCAN", "program": "dft", "energy_above_hull_meV_per_atom": 19, "magnetic_order": "none"}, "notes_on_the_results": {"notes": ["The remaining notes are on the crystal's structure and ground state.", "The crystal lies 19 meV per atom above another structure of this formula, a measured one (COD 9005807) in space group Fd-3m."]}, "run_times": {"this_property": ["r²SCAN relaxation in a fixed cell for the elastic constants, 5 runs (56 atoms, 49 k-points): from 48 s to 98 s (both of those: 5 steps) on 16 vCPUs, summing to 5.5 min."]}}